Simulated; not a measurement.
{"formula": "MnFe", "space_group": "Cm", "property": "Bader charges", "method": {"name": "r²SCAN, with Bader's analysis of the density", "program": "our DFT code", "known_error": "In our tests on over 100 crystals, our DFT code's and VASP's mean charges of an element differed by 0.01 e in the median, and by about 0.3 e at most, in perchlorates, where our DFT code's match a calculation with all the electrons."}, "notes": ["Sites are numbered by element in the order of the structure's list, and are given only where an element's atoms differ by 0.05 e or more.", "A Bader charge is not an oxidation state: in a salt it's usually smaller, and in an alloy it also counts how the atoms share the space.", "Our own script averages the atoms' charges, and gives any maximum of the density on a bond between two like atoms of a non-metal or metalloid to those atoms.", "Electrons between the atoms, as in an electride, count as an atom's unless the density has a maximum there.", "The remaining notes are on the crystal's structure and ground state.", "r²SCAN puts the magnetic metals Cr, Fe and Co too low in energy beside many of their compounds, so one that has been made can seem unstable, most of all where that element is among its competing phases.", "r²SCAN can give a metal moments that are too large, or that the real one lacks, and can choose the wrong order.", "r²SCAN's large moments on Mn made several metals' volumes over 5% too large in our tests."], "caution": "The crystal's structure or ground state is in some doubt; see the notes after the results.", "values": {"mean_charges_e": {"Mn": 0.18, "Fe": -0.18}, "charges_of_unlike_sites_e": {"Fe1": -0.12, "Fe2": -0.21, "Fe3": -0.22}, "mean_basin_volumes_Å3": {"Mn": 12.4, "Fe": 12.9}}, "structure": {"cell": {"a": 9.121, "b": 2.976, "c": 5.923, "beta": 108.93}, "sites": [["Mn", "2a", 0, 0, 0], ["Mn", "2a", -0.0078, 0, 0.503], ["Mn", "2a", 0.3318, 0, 0.1681], ["Fe", "2a", 0.32, 0, 0.6641], ["Fe", "2a", 0.6657, 0, 0.3469], ["Fe", "2a", 0.6673, 0, 0.8258]], "relaxed_in": "r²SCAN", "starting_structure": "a calculated one from the Alexandria database"}, "ground_state": {"method": "r²SCAN", "program": "our DFT code", "energy_above_hull_meV_per_atom": 64, "magnetic_order": "antiferromagnetic"}, "notes_on_the_results": {"notes": ["The remaining notes are on the crystal's structure and ground state.", "The crystal's relaxation moved far from the starting structure."]}, "run_times": {"this_property": ["Our DFT code, r²SCAN single point with Bader charges (12 atoms, 594 k-points, spin-polarised): 62 s on 16 vCPUs (AMD EPYC)."]}}